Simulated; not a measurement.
{"formula": "Ag2Cr2GeS6", "space_group": "C2/m", "property": "magnetocrystalline anisotropy and orbital moments", "method": {"name": "r²SCAN with spin–orbit coupling, in the projected form, by second variation", "program": "dft", "known_error": "On insulators with first-row d³ or high-spin d⁵ ions in our tests, it missed the measured anisotropy by up to 0.35 meV per magnetic atom. On eight of those in the DFT code, second variation missed by up to 0.13 meV, which was half of that crystal's measured value, and gave the wrong sign for one with a tiny anisotropy. r²SCAN has no unique form for spins that can tilt. On 60 random magnets with small cells, in the DFT code but with older PAW data and coarser k-meshes, the spin–orbit part in its multicollinear form, which we trust less, differed from the projected form's by a median of 21%, and had the other sign for 6. In the projected form, second variation came within 10% of self-consistent runs for 56 of the 58 of those that had both."}, "notes": ["These values belong to the calculated collinear order, which may well not be the real one, and another order would have others.", "In the calculated order, spins are opposed in all of the Cr–Cr pairs at 3.32 Å and in none at 3.58 Å. The real crystal's pattern can be another.", "The anisotropy is for 0 K, and includes the dipolar energy. We haven't tested the orbital moments against measurements.", "An element's sites are numbered as they come in the structure.", "The remaining notes are on the crystal's structure and ground state.", "r²SCAN can choose the wrong magnetic order, or give one to a crystal that really has none."], "caution": "Some of these results are doubtful; see the notes after them.", "structure": {"cell": {"a": 6.087, "b": 10.418, "c": 7.274, "beta": 98.67}, "sites": [["Ag", "4g", 0, 0.1601, 0], ["Cr", "4h", 0, 0.3409, 0.5], ["Ge", "2c", 0, 0, 0.5], ["S", "4i", 0.3583, 0, 0.6863], ["S", "8j", 0.1359, 0.1687, 0.3215]], "relaxed_in": "r²SCAN", "starting_structure": "a calculated one from the Alexandria database"}, "values": {"anisotropy_constant_MJ_per_m3": 0.012, "anisotropy_energy_meV_per_magnetic_atom": 0.0086, "easy_axis": "[1 0 −0.13]", "hard_axis": "[0.36 0 1]", "direction_is_clear_of_the_known_error": false, "orbital_moments_μB": {"spins along [1 0 −0.13]": {"Cr": -0.017}, "spins along b": {"Cr": -0.019}}}, "ground_state": {"method": "r²SCAN", "program": "dft", "energy_above_hull_meV_per_atom": 38, "magnetic_order": "antiferromagnetic"}, "notes_on_the_results": {"notes": ["Spin–orbit coupling is added to the collinear state by second variation. In r²SCAN the spin moments within atomic spheres are Cr ±2.65, S2 ±0.05 μB. Without spin–orbit coupling, and on a rough k-mesh, the gap is about 1.5 eV.", "The easiest direction comes out as [1 0 −0.13]. Spins along b cost 0.0086 meV per magnetic atom more, and along [0.36 0 1], the hardest, 0.0486. The barrier between the first two is K = 0.0121 MJ/m³. K is less than semilocal functionals usually miss by in an insulator, so which direction is easier isn't settled.", "In meV per magnetic atom, the energy along b less that along [1 0 −0.13] is made of −0.0296 from spin–orbit coupling in second variation and +0.0382 from the dipolar fields between the atoms (without a sample's shape). Half the change in each element's spin–orbit energy is Ag −0.0060, Cr −0.0230, Ge +0.0007, S −0.0014. That splits what two elements cause together equally between them, and would add up to the first part if second order were exact.", "Orbital moments are means over a site's atoms, projected on orthogonalised (Löwdin) atomic orbitals, in second variation, and positive where parallel to the atom's spin.", "The dipolar part is summed over the spin density of the run without spin–orbit coupling. It leaves out each atom's field on itself, taking an atom to be all the points that lie nearest to it. With touching spheres as the atoms, it would be +0.0374 meV per magnetic atom, in place of +0.0382.", "In its projected form, r²SCAN sees the spin density only along the direction that is being tested, so a tilt of the spins away from that direction has no exchange field.", "The finest k-mesh has 240 points, with a smearing of 0.05 eV. The directions are compared by their free energies at that smearing. The PAW data and the cutoff, of 528 eV, are the defaults of the DFT code.", "The remaining notes are on the crystal's structure and ground state.", "Without a U, the gap in r²SCAN of a compound with moments on an open d shell can be several times too narrow."]}, "run_times": {"this_property": ["r²SCAN single point (22 atoms, 30 k-points, spin-polarised): 62 s on 8 vCPUs (Intel Xeon).", "NumPy and SciPy, dipolar sum over the spin density: 35 s on 8 vCPUs (Intel Xeon).", "r²SCAN single point with force-theorem magnetic anisotropy, continued from the converged state, 2 runs (22 atoms, 30 k-points, spin-polarised): 79 s and 5.3 min (240-point k-mesh for the non-self-consistent bands) on 8 vCPUs (Intel Xeon).", "Together these used 66 vCPU-minutes."]}}